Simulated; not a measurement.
{"formula": "Y4Te2SeS4", "space_group": "C2/m", "property": "dielectric response", "method": {"name": "r²SCAN perturbation theory for the field, and r²SCAN+rVV10 finite displacements for the vibrations, at 0 K", "program": "dft", "known_error": "In our tests against measurements, in r²SCAN, electronic permittivities of main-group and closed-shell compounds were typically 4% too high (65 crystals), and static ones under 20 were 4% off (85, mostly measured at room temperature)."}, "notes": ["The indices and the reflectance, at normal incidence, hold well below the gap and above the vibrations, and the polarisability is by Clausius and Mossotti's relation. A single permittivity is a mean over directions, and the single index and the reflectance follow from the mean electronic permittivity. The principal indices are listed lowest first, and the birefringence is their spread.", "Tensors have x along a and y in the plane of a and b, and a Born tensor is that of the atom at its site's listed position, with a row for each direction of the field. An element's sites are numbered in the structure's order.", "The listed frequencies are harmonic, at Γ and transverse, with each degenerate set given once. Stability away from Γ wasn't calculated.", "The values leave out spin–orbit coupling.", "The remaining notes are on the crystal's structure and ground state.", "The gap in r²SCAN+rVV10 is typically 20 to 30% too narrow, by our tests."], "values": {"static_permittivity": 15.6, "electronic_permittivity": 6.97, "ionic_permittivity": 8.62, "refractive_index": 2.64, "principal_refractive_indices": [2.565, 2.625, 2.729], "birefringence": 0.164, "reflectance_below_the_gap": 0.203, "electronic_polarisability_Å3_per_formula_unit": 46.3, "static_permittivity_tensor": [[17.2, 0, -0.2], [0, 12.4, 0], [-0.2, 0, 17.1]], "electronic_permittivity_tensor": [[7.24, 0, -0.27], [0, 6.58, 0], [-0.27, 0, 7.1]], "born_charges_e": [{"site": "Y", "mean": 3.8, "tensor": [[3.74, -0.2, 0.41], [-0.22, 3.71, -0.22], [0.41, -0.22, 3.96]]}, {"site": "Te", "mean": -0.92, "tensor": [[-0.39, 0, -1.0], [0, -1.45, 0], [-1.0, 0, -0.92]]}, {"site": "Se", "mean": -2.9, "tensor": [[-2.68, 0, -0.7], [0, -2.98, 0], [-0.7, 0, -3.03]]}, {"site": "S1", "mean": -2.62, "tensor": [[-2.78, 0, 0.2], [0, -2.2, 0], [0.3, 0, -2.87]]}, {"site": "S2", "mean": -2.62, "tensor": [[-2.96, 0, 0.34], [0, -2.29, 0], [0.23, 0, -2.61]]}], "infrared_active_frequencies_cm-1": [44, 85, 90, 107, 107, 113, 150, 159, 181, 220, 229, 238, 254, 262, 321], "permittivity_that_each_adds": [1.81, 0.02, 0.71, 0.15, 0.72, 0.18, 0.35, 0.85, 0.0, 0.35, 1.22, 0.0, 1.47, 0.78, 0.01], "other_optical_frequencies_cm-1": [73, 81, 102, 109, 116, 129, 174, 187, 205, 223, 239, 248, 259, 317, 324], "highest_polar_longitudinal_frequency_cm-1": 325}, "structure": {"cell": {"a": 6.665, "b": 13.548, "c": 6.665, "beta": 104.45}, "sites": [["Y", "8j", 0.2492, 0.3429, 0.7493], ["Te", "4i", 0.3673, 0, 0.6321], ["Se", "2a", 0, 0, 0], ["S", "4g", 0, 0.2868, 0], ["S", "4h", 0, 0.2128, 0.5]], "relaxed_in": "r²SCAN+rVV10", "starting_structure": "a calculated one, made by putting other elements into a structure from the Materials Project or the Crystallography Open Database and relaxing it with the learned potential PET-OMat"}, "ground_state": {"method": "r²SCAN+rVV10", "program": "dft", "energy_above_hull_meV_per_atom": 11, "magnetic_order": "none"}, "notes_on_the_results": {"notes": ["Of the 8.62 that the ions add to the mean permittivity, 1.81 comes from the vibration at 44 cm⁻¹ (kinetic energy 86% Se and 13% Te), 1.47 from that at 254 cm⁻¹ (73% S and 27% Y) and 1.22 from that at 229 cm⁻¹ (81% S and 19% Y). The polar vibrations' mean frequency, weighted by what each adds and taken over inverse squares, is 84 cm⁻¹.", "The lowest optical vibration's kinetic energy is 86% Se and 13% Te, and the highest one's 96% S.", "The structure's symmetry forbids piezoelectricity."]}, "run_times": {"this_property": ["r²SCAN+rVV10 finite-difference Γ-point phonons with their ground state (11 atoms, 60 k-points): 63 s on 16 vCPUs (AMD EPYC).", "r²SCAN DFPT permittivity and Born charges with their ground state (11 atoms, 60 k-points, 6×6×6 k-mesh for the density and further k-points of its own for the field's response): 73 s on 16 vCPUs (AMD EPYC).", "Together these used 36 vCPU-minutes."]}}